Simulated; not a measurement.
{"formula": "AsI3", "space_group": "P-31m", "property": "effective masses", "method": {"name": "r²SCAN+rVV10 without spin–orbit coupling or phonons, as the bare bands' conductivity masses, averaged over each edge's carriers at 300 K", "program": "The DFT code and BoltzTraP2 26.3.1", "known_error": "In our tests against HSE06 with spin–orbit coupling, r²SCAN's mean masses were 8% off for the electrons of 12 semiconductors and 13% off for the holes of nine, which were mostly too light."}, "notes": ["A carrier's mass is the harmonic mean over directions.", "The distance to the next band is the least at one k-point, among the states within 0.1 eV of the edge.", "Spin–orbit coupling on its heavy atoms can change the masses markedly.", "Coordinates of k are in the reciprocal axes of the conventional cell.", "The remaining notes are on the crystal's structure and ground state.", "The gap of a halide in r²SCAN+rVV10 is typically 25 to 35% too narrow, by our tests.", "With spin–orbit coupling a gap in r²SCAN+rVV10 is usually too narrow, so it needn't be nearer the real one than the gap without."], "structure": {"cell": {"a": 7.09, "c": 6.849}, "sites": [["As", "2c", "1/3", "2/3", 0], ["I", "6k", 0.3428, 0, 0.2434]], "relaxed_in": "r²SCAN+rVV10", "starting_structure": "a calculated one from the Alexandria database"}, "values": {"electron_mass_mₑ": 0.77, "electron_masses_by_direction_mₑ": {"in the ab plane": 0.69, "along c": 0.99}, "electron_density_of_states_mass_mₑ": 1.9, "effective_density_of_conduction_states_at_300_K_per_cm3": 6.8e+19, "conduction_bottom_at": "A", "distance_to_the_next_conduction_band_eV": 0.01, "hole_mass_mₑ": 1.3, "hole_masses_by_direction_mₑ": {"in the ab plane": 1.2, "along c": 1.9}, "hole_density_of_states_mass_mₑ": 4.8, "effective_density_of_valence_states_at_300_K_per_cm3": 2.7e+20, "valence_top_at": "near k = (0.12, 0.07, 0.45)", "distance_to_the_next_valence_band_eV": 0.0}, "ground_state": {"method": "r²SCAN+rVV10", "program": "dft", "energy_above_hull_meV_per_atom": 10, "magnetic_order": "none"}, "notes_on_the_results": {"notes": ["The remaining notes are on the crystal's structure and ground state.", "The crystal lies 10 meV per atom above another structure of this formula, a measured one (COD 9008097) in space group R-3, made of separate AsI₃ molecules."]}, "run_times": {"this_property": ["r²SCAN+rVV10 single point with band energies, 2 runs (8 atoms, 4×4×4 k-mesh): 7 s (bands at 1 k-point) and 24 s (bands at 34 k-points) on 4 vCPUs (Intel Xeon).", "r²SCAN+rVV10 single point with band energies, 5 runs (8 atoms, 4×4×4 k-mesh): from 10 s (bands at 187 k-points) to 18 s (bands at 320 k-points) on 16 vCPUs (Intel Xeon), summing to 73 s.", "BoltzTraP2, band interpolation and Boltzmann transport (8 atoms, 7 bands, 695 irreducible k-points): 35 s on 4 vCPUs (AMD EPYC).", "Together these used 24 vCPU-minutes."]}}